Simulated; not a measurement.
{"formula": "K3Li2CdF9", "space_group": "P-3m1", "property": "relaxed structure and formation energy", "method": {"name": "r²SCAN", "program": "dft", "known_error": "On oxides and halides in our tests, it missed measured formation enthalpies by 0.07 eV per atom and volumes by 1% on average. Its competing phases and elements may have used any of our builds. Put on one zero, their energies agreed within 0.13 meV per atom in nine of ten, but about one magnetic run in fifty ended in another state."}, "notes": ["A learned potential took the relaxation's first steps, and DFT finished it. No distortion of lower symmetry was looked for, except any that an order of spins or orbitals brings, so the crystal may be unstable against one.", "The hull is built from a list of measured and predicted phases of these elements, in the same method. Most of those were relaxed by a learned potential and then loosely by DFT, which in a few left the potential's cell as it was.", "The states at the Fermi level are averaged over about 0.1 eV.", "A label such as K1 counts that element's sites, in the structure's order.", "The formation energy is relative to bcc K, bcc Li, hcp Cd and F₂ molecules.", "Our list of phases has no other structure of this formula, so none was compared.", "Without a U, r²SCAN can turn an insulating oxide or halide with moments into a metal.", "r²SCAN can give a metal moments that are too large, or that the real one lacks, and can choose the wrong order."], "caution": "Some of these results are doubtful; see the notes after them.", "values": {"formation_energy_eV_per_atom": -2.524, "energy_above_hull_meV_per_atom": 43, "cohesive_energy_eV_per_atom": 3.5, "band_gap_eV": 0.0, "states_at_fermi_level_per_eV_per_atom": 0.57, "unenhanced_sommerfeld_coefficient_mJ_per_K2_per_mol_of_atoms": 1.35, "density_g_per_cm3": 3.41, "volume_Å3_per_atom": 13.46, "magnetic_order": "ferromagnetic", "kind_of_order_is_decided_in_this_method": false, "net_moment_μB_per_formula_unit": 2.0, "dimensions_of_bonding": 3, "is_polar": false, "nearest_neighbours_Å": {"Li–F": 1.92, "Cd–F": 2.08, "K–F": 2.75}, "neighbours": {"K1": "12 F (6 at 2.86 and 6 at 2.88 Å) [KF₁₂ cuboctahedron]", "K2": "12 F (3 at 2.75, 6 at 2.87 and 3 at 3.05 Å) [KF₁₂ cuboctahedron]", "Li": "6 F (3 at 1.92 and 3 at 2.11 Å) [LiF₆ octahedron, angles 83 to 96°]", "Cd": "6 F at 2.08 Å [CdF₆ octahedron]", "F1": "2 Li at 1.92 Å (180° apart) and 4 K (2 at 2.75 and 2 at 2.86 Å)", "F2": "1 Cd at 2.08 Å, 1 Li at 2.11 Å and 4 K (2 at 2.87, 1 at 2.88 and 1 at 3.05 Å)"}, "shortest_distances_of_other_pairs_Å": {"K–Li": 3.17, "K–Cd": 3.56, "Li–Li": 3.84, "K–K": 3.97}, "lowest_mixture_of_other_formulas": [{"formula": "KF2", "space_group": "I4/mmm", "share_of_atoms": 0.4, "formation_energy_eV_per_atom": -2.048, "structure_is_from": "our own calculations"}, {"formula": "KCdF3", "space_group": "Pnma", "share_of_atoms": 0.333, "formation_energy_eV_per_atom": -2.707, "structure_is_from": "the Materials Project"}, {"formula": "LiF", "space_group": "Fm-3m", "share_of_atoms": 0.267, "formation_energy_eV_per_atom": -3.171, "structure_is_from": "the Materials Project"}], "energy_above_that_mixture_meV_per_atom": 43}, "structure": {"cell": {"a": 5.725, "c": 7.11}, "sites": [["K", "1a", 0, 0, 0], ["K", "2d", "1/3", "2/3", 0.3087], ["Li", "2d", "1/3", "2/3", 0.8622], ["Cd", "1b", 0, 0, 0.5], ["F", "3e", 0.5, 0, 0], ["F", "6i", 0.17, 0.83, 0.6715]], "relaxed_in": "r²SCAN", "before_relaxation": {"source": "a calculated one from the Alexandria database", "space_group": "P-3m1", "cell": {"a": 5.847, "c": 7.309}, "sites": [["K", "1a", 0, 0, 0], ["K", "2d", "1/3", "2/3", 0.3124], ["Li", "2d", "1/3", "2/3", 0.8499], ["Cd", "1b", 0, 0, 0.5], ["F", "3e", 0.5, 0, 0], ["F", "6i", 0.1707, 0.8293, 0.673]]}}, "notes_on_the_results": {"notes": ["Through its 6 F, Li shares corners with 3 Li (Li–F–Li 180°) and 3 Cd. Through its 6 F, Cd shares corners with 6 Li. That count leaves out K.", "The magnetic order is undecided, since the lowest states are too close to rank with confidence.", "The Cd ions lie on a symmetry axis and, by a rough count from the net moment, may have their d level partly filled. Uniform strains that split it led to no clearly lower state, but no run started from a Jahn–Teller distortion that alternates from ion to ion. So r²SCAN could have missed a gap that needs such a distortion, or an order of the orbitals or charges.", "Its Fermi level lies about 0.3 eV below a gap of about 6.5 eV, with 2 holes between them for every 15 atoms."]}, "run_times": {"relaxation_and_ground_state": ["The learned potential PET-MAD, first guess at the structure, which DFT may not use (15 atoms): 9 s on 4 vCPUs (AMD EPYC).", "r²SCAN single point, 8 runs (15 atoms): from 9 s (100 k-points, light settings) to 25 s (72 k-points, spin-polarised, light settings) on 4 vCPUs (Intel Xeon), summing to 2.5 min.", "r²SCAN single point, 8 runs (spin-polarised): from 12 s (30 atoms, 50 k-points, light settings) to 65 s (60 atoms, 48 k-points, light settings) on 16 vCPUs (Intel Xeon), summing to 5.0 min.", "r²SCAN relaxation, 8 runs (spin-polarised): from 27 s (15 atoms, 243 k-points, 6 steps) to 5.2 min (60 atoms, 120 k-points, 6 steps) on 16 vCPUs, summing to 19 min.", "r²SCAN single point with band energies, 2 runs (15 atoms, 525 k-points, spin-polarised): 20 s (bands at 6 k-points) and 26 s (bands at 131 k-points) on 16 vCPUs (Intel Xeon).", "Together these used 6.7 vCPU-hours."]}}